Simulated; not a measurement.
{"formula": "Sr2RhZn2", "space_group": "C2/m", "property": "optical response and colour of a metal", "method": {"name": "r²SCAN", "program": "dft", "known_error": "In our tests on 21 metals, its reflectance near 633 nm missed the measured one by 4 percentage points in the median, but by 19 to 28 in copper, TiN and AuAl₂, and in an earlier test by 38 in VN."}, "notes": ["The spectrum is that of independent particles, without local fields or spin–orbit coupling. The free electrons' damping isn't calculated, but taken as 0.1 eV. The transitions between bands are smeared by 0.1 eV, and their lifetimes, which would smooth peaks and dips, are left out.", "A reflectance is a flat surface's at normal incidence, and the colour is that of its mirror reflection in daylight. They and ε are means over polarisations. The film is free-standing and has that mean ε, and the sunlight is AM1.5G. The sphere is far smaller than the wavelength, and a value for a range is a mean over photon energy. The dip is the lowest clear local minimum from 390 to 750 nm, and its place is only rough.", "The lowest plasmon is taken as the first energy at which ε₁ rises through zero with an ε₂ under 2, or under 5 if that zero is sharp. The strongest peak of energy loss can lie far higher. Over 8 eV ε₁ often grazes zero, so the plasmon can be many eV wide, and another zero could have counted. Its energy hasn't been tested against measurement."], "values": {"unscreened_plasma_energy_of_free_electrons_eV": 2.93, "least_unscreened_plasma_energy_over_polarisations_eV": 2.22, "polarisation_of_plasmon_and_onset": "in the direction in which the crystal conducts best", "lowest_plasmon_eV": 10.58, "interband_onset_eV": null, "reflectance_percent": {"450 nm": 54, "550 nm": 58, "633 nm": 56, "650 nm": 54}, "permittivity_at_633_nm": {"ε1": -4.2, "ε2": 16}, "dip_in_reflectance": {"wavelength_nm": 700, "reflectance_percent": 52}, "interband_ε2": {"0.5 eV": 70, "0.75 eV": 46, "1 eV": 29, "1.25 eV": 20, "1.5 eV": 16, "2 eV": 15, "3 eV": 7.2, "5 eV": 2.8}, "plasmonic_quality_−ε1/ε2_at_633_nm": 0.26, "colour_CIELAB": {"L*": 80, "a*": -2, "b*": 3, "C*": 3}, "sunlight_absorbed_by_an_opaque_piece_percent": 41, "daylight_through_a_10_nm_film_percent": 32, "width_of_hyperbolic_range_eV": 0.0, "absorption_of_a_small_sphere_in_water_um2_per_um3": {"400 to 700 nm": 24, "700 to 1350 nm": 7.4}, "mean_interband_ε2_from_800_to_2500_nm": 33}, "structure": {"cell": {"a": 11.397, "b": 4.319, "c": 11.396, "beta": 114.13}, "sites": [["Sr", "4i", -0.001, 0, 0.3398], ["Sr", "4i", 0.2006, 0, 0.1264], ["Rh", "4i", 0.3021, 0, 0.6709], ["Zn", "4i", 0.3026, 0, 0.4448], ["Zn", "4i", 0.4997, 0, 0.1171]], "relaxed_in": "r²SCAN", "starting_structure": "a calculated one from the Alexandria database"}, "ground_state": {"method": "r²SCAN", "program": "dft", "energy_above_hull_meV_per_atom": 8, "magnetic_order": "none"}, "notes_on_the_results": {"notes": ["The free electrons' plasma energy is 2.93 eV (3.3 along b, 3.2 perpendicular to the ab plane and 2.2 along a). The plasmon is given for light polarised in the direction in which the crystal conducts best. That polarisation's ε₁ first rises through zero at 5.54 eV, but with an ε₂ of 2.4 that is too damped to count as a plasmon. With such a loss a zero counts only if its width is under a fifth of its energy, and this one's width is 2.99 eV. The lowest zero that is sharp, or has little loss, is the plasmon at 10.58 eV.", "Up to 8 eV, the mean ε₂ of the transitions between bands has a local peak of 3.0 at 7.5 eV. For light polarised in the direction in which the crystal conducts best, the ε₂ of the transitions between bands is already over 1 at 0.3 eV, the lowest energy that is looked at, so no onset is given. A clear window, in which it stays under 1 just above the plasmon, is looked for only where the plasmon lies under 5 eV.", "At 633 nm, by axis, ε is −13 + 17i at 38° from c, −3.4 + 16i along b and 3.9 + 14i at 14° from a. Depending on the polarisation, the reflectance runs from 44 to 69%, a contrast of 26 points by the unrounded values.", "Between 0.5 and 5 eV, a small sphere of it in water absorbs with its most prominent peak at 4.91 eV, where its cross-section for each volume is 108 μm² per μm³ and ε is −1.4 + 2.5i for the polarisation that absorbs most. The sphere's plasmon needs ε₁ near −3.5 and a small ε₂.", "From 5.54 eV to 6.37 eV, ε₁ is negative for one polarisation and positive for another, and that is the widest of several such stretches. But to count as hyperbolic it has to be larger in size than ε₂ in both, and no such range is 0.05 eV wide. Within that stretch it comes nearest at 5.76 eV, where ε is −0.71 + 2.5i at 16° from a and 0.32 + 2.6i along b."]}, "run_times": {"this_property": ["r²SCAN single point with independent-particle optics (10 atoms, 240 k-points, 120-point k-mesh for the optics, 164 bands, k·p interpolation between the k-points): 46 s on 16 vCPUs (AMD EPYC)."]}}